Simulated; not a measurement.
{"title": "On CuCl₂(001), one Cu atom takes 1 Me₂amd in exchange for the surface's halide", "sort": "ligand exchange", "process": "A model of a step in thermal atomic layer etching. Materials and reagents are varied systematically, so this pair needn't be a known or workable etch.", "surface": "CuCl₂(001). The reacting atom is one of the top Cu atoms, chosen for its low coordination. It starts with 4 Cl as neighbours, of which no Cl is terminal.", "notation": "Each energy is that of its equation's right side less the left, so it's negative where energy is released. What isn't in square brackets is a gas. Me₂amd is N,N'-dimethylacetamidinate.", "series": [{"series": "On chlorides, heavier halides and chlorinated surfaces, a metal atom takes 1 Me₂amd in exchange for the surface's halide", "what_changes": "the surface", "here": "CuCl₂(001)"}, {"series": "On CuCl₂(001), one Cu atom takes 1 of an anionic ligand in exchange for the surface's halide", "what_changes": "the ligand", "here": "Me₂amd"}, {"series": "On CuCl₂(001), one Cu atom takes one Me₂amd after another", "what_changes": "their number", "here": 1}], "method": {"slab": "The slab was cut from the crystal, at r²SCAN+rVV10's lattice, as a stoichiometric and nonpolar one whose ending the learned potential PET-MAD chose. Both its sides were relaxed in r²SCAN+rVV10 before its lowest atoms were held. Its ions start in high spin, all parallel. The searches for lower electronic states keep that order, and no Hubbard U is used. For this record DFT relaxed all but the 30 held atoms of the slab's 90 (Cu₃₀Cl₆₀), in a periodic cell of 13.04 by 13.04 Å at 101° (1.67 nm²) that is 27.5 Å high.", "dft": "Plane-wave PAW DFT in our DFT code, with a cutoff of 570 eV (around which the plane waves fade out), the Γ point alone, Gaussian smearing of 0.02 eV and a dipole correction. Each gas is one molecule in a box, at the same cutoff. Structures were converged on r²SCAN+rVV10's own forces, to 0.03 eV/Å unless a doubt says otherwise, by our optimiser, in which a learned potential only chooses the next point. Each energy is then a single point with a search for lower electronic states, magnetic ones included. The values in HSE06-D3(BJ), rev-vdW-DF2 and RPBE are such single points on r²SCAN+rVV10's structures, and not those methods' own minima or saddles. RPBE has no dispersion term, so can put a state that dispersion binds, as it does a large adsorbed molecule, far too high.", "search": "Each changed surface was searched with the potential PET-MAD-S 1.6, learned from r²SCAN without spin, with D3(BJ) added, in 144 to 480 relaxations from random starts, short hot dynamics, ligands placed anew and hops of anions. The lowest forms were then annealed and ranked again by a second learned potential, for further starts. Only forms in which every ligand is whole and bonded to the reacting atom, and no other metal atom has moved by over 1.6 Å, were counted. Those counts include a deeper search, from new starts and with more moves of anions, for the surface without its Cu atom and 2 Cl. The vacancy was also searched without the limit on moves, which gained 0.1 eV at most. Molecules' shapes and spins were searched with the learned potential OrbMol-v2. DFT relaxed the lowest one or few of each, and its own lowest is given. A lower form may exist.", "crystal": "The bulk crystal is CuCl₂ in the space group C2/m, relaxed in r²SCAN+rVV10, with a 7×7×4 mesh of k-points. It starts as a ferromagnet, and its largest moment in μB ends at 0.7 in HSE06-D3(BJ), 0.5 in RPBE, 0.5 in rev-vdW-DF2 and 0.6 in r²SCAN+rVV10."}, "known_errors": ["This sort missed our check against the temperatures at which chlorosilanes and TiCl₄ begin to etch fluoride powders, which tests only an order. Over 17 cases, the energy of an atom's whole removal from one flat face in r²SCAN+rVV10 put 28 of 38 like pairs (74%) in the measured order, where the mark was 75% and chance gives 50%. Those cases rest on seven slabs, and no other ligand or sort of surface was tested.", "A search with twice the effort and another seed led DFT to a form of one of the changed surfaces over 0.1 eV lower in 11 of 46 repeated cases (by up to 1.33 eV). Those repeats were made without any deeper search. On halides, slabs with 1.5 to 2.1 times the atoms changed 12 cases' energies by 0.076 eV on average (2.1% of their mean size), and by at most 0.22. VASP, on the same structures and where it found the same total moments, changed 26 cases' energies by 0.035 eV on average (1.3% of their mean size), and by at most 0.18. A finer k-mesh changed 24 cases' energies by 0.007 eV on average (0.2% of their mean size), and by at most 0.08.", "With two or more ligands on the atom, one search alone can miss a far lower form. ", "Molecules and crystals passed our check of the changes between like cases, against measured or tabulated enthalpies, which include the vibrations that these energies lack. r²SCAN+rVV10's mean errors, with their shares of the enthalpies' mean size, were 0.17 eV (5%) for 19 sublimations of halides, 0.10 eV (9%) for 13 gaseous dimers and adducts, 0.31 eV (33%) for 9 gas reactions that each exchange two to four F for Cl (half of it from InF₃ alone) and 0.33 eV (35%) for 4 reactions that form gaseous acetylacetonates. In the first two groups its values mostly lie above the enthalpies. On r²SCAN+rVV10's structures the four shares were 4, 8, 50 and 52% in HSE06-D3(BJ); 11, 10, 39 and 46% in rev-vdW-DF2; 43, 42, 41 and 53% in RPBE; 4, 5, 35 and 24% in ωB97M-V.", "Energies are electronic ones, extrapolated to no smearing, with no zero-point, thermal or entropy terms and no spin–orbit coupling. They hold for this slab and coverage, and the slab's size wasn't varied for this case.", "These are differences between minima. No barrier was calculated, nor any decomposition of the ligands, and each gas is the one written molecule, though some would condense or form larger ones."], "doubts": ["Some of these results are doubtful; see the notes after them."], "values": [{"quantity": "energy to take up the last ligand from its acid", "definition": "[the starting surface] + H(Me₂amd) → [the surface with 1 Me₂amd on its Cu atom and 1 Cl fewer] + HCl", "eV": {"r²SCAN+rVV10": 1.28, "HSE06-D3(BJ)": 1.46, "rev-vdW-DF2": 1.08}}, {"quantity": "energy for the atom to leave with its ligands", "definition": "[the surface with 1 Me₂amd on its Cu atom and 1 Cl fewer] → [the surface without its Cu atom and 2 Cl] + CuCl(Me₂amd)", "eV": {"r²SCAN+rVV10": 2.22, "HSE06-D3(BJ)": 2.19, "rev-vdW-DF2": 1.73, "RPBE": -0.28}, "agreement": "The 3 methods with dispersion agree on the sign, and span 0.49 eV, or 22% of r²SCAN+rVV10's value. RPBE, without dispersion, has the opposite sign to r²SCAN+rVV10."}, {"quantity": "energy for the atom to leave as its plain halide", "definition": "[the starting surface] → [the surface without its Cu atom and 2 Cl] + CuCl₂", "eV": {"r²SCAN+rVV10": 3.57, "HSE06-D3(BJ)": 3.71, "rev-vdW-DF2": 2.79, "RPBE": 1.26}, "agreement": "The 3 methods with dispersion agree on the sign, and span 0.92 eV, or 26% of r²SCAN+rVV10's value. RPBE, without dispersion, has the same sign as r²SCAN+rVV10."}, {"quantity": "energy of the whole removal from this site", "definition": "[the starting surface] + H(Me₂amd) → [the surface without its Cu atom and 2 Cl] + CuCl(Me₂amd) + HCl", "eV": {"r²SCAN+rVV10": 3.49, "HSE06-D3(BJ)": 3.65, "rev-vdW-DF2": 2.81, "RPBE": 1.41}, "agreement": "The 3 methods with dispersion agree on the sign, and span 0.84 eV, or 24% of r²SCAN+rVV10's value. RPBE, without dispersion, has the same sign as r²SCAN+rVV10."}, {"quantity": "energy of the whole removal from the bulk crystal", "definition": "[one Cu atom's share of the bulk crystal] + H(Me₂amd) → CuCl(Me₂amd) + HCl", "eV": {"r²SCAN+rVV10": 1.94, "HSE06-D3(BJ)": 2.06, "rev-vdW-DF2": 1.58, "RPBE": 0.68}, "agreement": "The 3 methods with dispersion agree on the sign, and span 0.48 eV, or 25% of r²SCAN+rVV10's value. RPBE, without dispersion, has the same sign as r²SCAN+rVV10."}], "notes": ["In 4 of the slabs the program warned of a lower magnetic state than the order that is kept.", "In RPBE and rev-vdW-DF2 a slab has next to no gap where r²SCAN+rVV10 gives it one, so those values are less sure.", "HSE06-D3(BJ)'s values are less sure, since the program warned of the surface with 1 Me₂amd on its Cu atom and 1 Cl fewer and the surface without its Cu atom and 2 Cl (changed order, lower energy magnetic state).", "rev-vdW-DF2's values are less sure, since the program warned of the starting surface, the surface with 1 Me₂amd on its Cu atom and 1 Cl fewer, the surface without its Cu atom and 2 Cl and CuCl₂ (lower energy magnetic state, changed order, unconfirmed state, fractionally occupied shell).", "RPBE's values are less sure, since the program warned of the starting surface, the surface with 1 Me₂amd on its Cu atom and 1 Cl fewer, the surface without its Cu atom and 2 Cl and CuCl₂ (lower energy magnetic state, changed orbitals)."], "states": {"about": "All of these are r²SCAN+rVV10's, unless a key names another method. An atom's number is its place in the cell, and a bonded neighbour is any atom within about 1.3 times the sum of the covalent radii. Atoms' moments are Hirshfeld's. A slab's gap and edges are those of the whole thin slab at its k-points, surface states and underside included, so they aren't the material's own. Where a molecule has no bound empty level, its LUMO is a state of its box. The dipole is the whole cell's, and is positive where its positive end is on top. Numbers differ from state to state. Positions are those of the reacting atom, its ligands and their bonded neighbours, or of the atoms around a vacancy, with the vacuum along +z.", "each": [{"state": "the starting surface", "formula": "Cu₃₀Cl₆₀", "bonded_neighbours_Å": {"Cu22": "Cl46 2.28, Cl54 2.28, Cl73 2.28, Cl81 2.28"}, "bonds_that_tie_it_to_the_surface_Å": {"Cu22": [2.28, 2.28, 2.28, 2.28]}, "bader_charges_e": {"Cu22": 1.01}, "moments_muB": {"cell": 30.0, "Cu22": 0.58, "sizes on the other Cu": "0.58 to 0.58"}, "gap_eV": {"r²SCAN+rVV10": 0.87, "HSE06-D3(BJ)": 2.53}, "band_edges_from_the_vacuum_eV": {"r²SCAN+rVV10": {"highest_filled": -7.12, "lowest_empty": -6.25}, "HSE06-D3(BJ)": {"highest_filled": -7.99, "lowest_empty": -5.46}}, "dipole_e_Å": 0.0, "positions_Å": "Cu22 5.84 7.99 13.11; Cl46 7.50 8.77 11.75; Cl54 5.40 6.21 11.75; Cl73 6.27 9.77 14.47; Cl81 4.18 7.21 14.47"}, {"state": "the surface with 1 Me₂amd on its Cu atom and 1 Cl fewer", "formula": "Cu₃₀C₄H₉N₂Cl₅₉", "other_starts_relaxed_by_dft_lie_higher_by_eV": [0.22, 0.28, 0.3], "bonded_neighbours_Å": {"Cu22": "N94 2.00, N90 2.02, Cl55 2.34, Cl54 2.37, Cl73 2.40"}, "bonds_that_tie_it_to_the_surface_Å": {"Cu22": [2.34, 2.37, 2.4]}, "ligands'_bonds_to_metal_atoms_Å": ["Me₂amd: N90–Cu22 2.02, N94–Cu22 2.00, N94–Cu25 2.01"], "rise_from_its_starting_place_Å": 1.63, "bader_charges_e": {"Cu22": 1.01, "N90": -1.28, "N94": -1.1, "sum over the ligands": -0.17}, "moments_muB": {"cell": 30.0, "Cu22": 0.58, "N94": 0.29, "sizes on the other Cu": "0.56 to 0.59"}, "gap_eV": {"r²SCAN+rVV10": 0.61, "HSE06-D3(BJ)": 2.31}, "band_edges_from_the_vacuum_eV": {"r²SCAN+rVV10": {"highest_filled": -5.81, "lowest_empty": -5.2}, "HSE06-D3(BJ)": {"highest_filled": -6.74, "lowest_empty": -4.43}}, "dipole_e_Å": 1.18, "positions_Å": "Cu22 6.04 7.14 14.74; Cu25 3.80 5.31 13.82; Cl54 5.37 6.40 12.59; Cl55 8.18 6.24 14.51; Cl73 6.24 9.52 14.55; N90 6.03 6.34 16.60; C91 6.98 5.91 17.60; C92 4.79 6.01 16.55; C93 4.00 5.18 17.49; N94 4.24 6.53 15.36; C95 3.24 7.56 15.60; H96 6.50 5.71 18.57; H97 7.73 6.69 17.73; H98 7.48 5.00 17.26; H99 4.46 5.13 18.48; H100 2.99 5.57 17.58; H101 3.92 4.17 17.09; H102 2.29 7.14 15.96; H103 3.04 8.06 14.65; H104 3.60 8.31 16.30"}, {"state": "H(Me₂amd)", "formula": "C₄H₁₀N₂", "other_starts_relaxed_by_dft_lie_higher_by_eV": [0.05], "bonded_neighbours_Å": {"H1": "N2 1.00"}, "bader_charges_e": {"H1": 0.39, "N6": -1.24}}, {"state": "HCl", "formula": "HCl", "bonded_neighbours_Å": {"H1": "Cl2 1.28"}, "bader_charges_e": {"H1": 0.29, "Cl2": -0.29}}, {"state": "the surface without its Cu atom and 2 Cl", "formula": "Cu₂₉Cl₅₈", "other_starts_relaxed_by_dft_lie_higher_by_eV": [0.18, 0.59], "bonded_neighbours_Å": {"Cl53": "Cu24 2.13, Cu10 2.65", "Cl45": "Cu18 2.13, Cu6 2.65", "Cu24": "Cl53 2.13, Cl84 2.23, Cl61 2.26, Cl81 2.55", "Cu18": "Cl45 2.13, Cl69 2.23, Cl39 2.26, Cl70 2.55", "Cu10": "Cl54 2.27, Cl51 2.28, Cl62 2.29, Cl59 2.32, Cl53 2.65", "Cu6": "Cl54 2.27, Cl51 2.28, Cl46 2.29, Cl43 2.32, Cl45 2.65"}, "moments_muB": {"cell": 29.0, "sizes on the other Cu": "0.57 to 0.59"}, "gap_eV": {"r²SCAN+rVV10": 0.5, "HSE06-D3(BJ)": 2.05}, "dipole_e_Å": 0.07, "positions_Å": "Cu6 9.26 7.32 13.03; Cu10 7.19 4.78 13.03; Cu18 7.91 10.75 12.78; Cu24 3.55 5.42 12.78; Cl45 7.45 8.87 11.88; Cl53 5.30 6.25 11.88"}, {"state": "CuCl(Me₂amd)", "formula": "CuC₄H₉N₂Cl", "bonded_neighbours_Å": {"Cu1": "N7 1.95, N3 1.95, Cl2 2.07, C5 2.36"}, "bader_charges_e": {"Cu1": 0.91, "Cl2": -0.61, "N3": -1.21, "N7": -1.22}, "moments_muB": {"molecule": 1.0, "Cu1": 0.51, "N3": 0.16, "N7": 0.15, "Cl2": 0.11}, "homo_lumo_gap_eV": {"r²SCAN+rVV10": 1.29, "HSE06-D3(BJ)": 2.57}, "positions_Å": "Cu1 8.50 9.52 10.59; Cl2 8.32 9.62 12.66; N3 8.36 8.38 9.01; C4 7.69 7.15 8.66; C5 8.29 9.46 8.25; C6 7.77 9.48 6.85; N7 8.69 10.53 8.93; C8 8.44 11.87 8.46; H9 6.61 7.27 8.50; H10 8.12 6.71 7.75; H11 7.84 6.43 9.47; H12 7.97 8.54 6.34; H13 8.21 10.30 6.28; H14 6.69 9.63 6.85; H15 8.79 12.57 9.22; H16 9.01 12.08 7.55; H17 7.39 12.07 8.26"}, {"state": "CuCl₂", "formula": "CuCl₂", "bonded_neighbours_Å": {"Cu1": "Cl2 2.03, Cl3 2.03"}, "bader_charges_e": {"Cu1": 0.87, "Cl3": -0.43}, "moments_muB": {"molecule": 1.0, "Cu1": 0.49, "Cl2": 0.26, "Cl3": 0.26}}]}, "notes_on_the_results": {"doubts": ["In the surface with 1 Me₂amd on its Cu atom and 1 Cl fewer one Me₂amd is more a radical than an anion, with a Bader charge of -0.2 and a moment of 0.5 μB."]}, "run_times": ["r²SCAN+rVV10 relaxation in our DFT code, with the learned potential PET-MAD choosing the steps, 12 runs (87 to 104 atoms): 189 to 1,058 s each on 16 vCPUs (AMD EPYC).", "r²SCAN+rVV10 single point in our DFT code, with a search for lower electronic states, 12 runs (87 to 104 atoms): 120 to 340 s each on 16 vCPUs (AMD EPYC).", "search for low forms with the learned potential PET-MAD and D3(BJ), 5 runs (87 to 104 atoms): 1,309 to 1,837 s each on 16 vCPUs (AMD EPYC).", "search for low forms with the learned potential PET-MAD and D3(BJ) (90 atoms): 885 s on 32 vCPUs (Intel Xeon).", "rev-vdW-DF2 single point in our DFT code, with a search for lower electronic states, 4 runs (87 to 104 atoms): 92 to 610 s each on 16 vCPUs (AMD EPYC).", "RPBE single point in our DFT code, with a search for lower electronic states, 4 runs (87 to 104 atoms): 75 to 152 s each on 16 vCPUs (AMD EPYC).", "HSE06-D3(BJ) single point in our DFT code, with a search for lower electronic states, 4 runs (87 to 104 atoms): 19 to 49 s each on one H200.", "anneals by molecular dynamics, and relaxations with a learned potential, and not DFT, 3 runs (87 to 104 atoms): 73 to 106 s each on one shared H100.", "search for a molecule's low forms with the learned potential OrbMol-v2, 4 runs (2 to 17 atoms): 9 to 82 s each on 8 vCPUs (AMD EPYC).", "r²SCAN+rVV10 relaxation of a molecule in our DFT code, with the learned potential OrbMol-v2 choosing the steps, 5 runs (2 to 17 atoms): 13 to 653 s each on 16 vCPUs (AMD EPYC, Intel Xeon).", "r²SCAN+rVV10 single point of a molecule in our DFT code, with a search for lower electronic states, 4 runs (2 to 16 atoms): 37 to 78 s each on 8 vCPUs (AMD EPYC).", "rev-vdW-DF2 single point of a molecule in our DFT code, with a search for lower electronic states, 3 runs (2 to 16 atoms): 21 to 66 s each on 8 vCPUs (AMD EPYC).", "RPBE single point of a molecule in our DFT code, with a search for lower electronic states, 3 runs (2 to 16 atoms): 9 to 74 s each on 8 vCPUs (AMD EPYC).", "HSE06-D3(BJ) single point of a molecule in our DFT code, with a search for lower electronic states, 2 runs (16 to 17 atoms): 27 to 86 s each on 16 vCPUs (AMD EPYC, Intel Xeon 6975P-C).", "ωB97M-V single point of a molecule in our DFT code, with a search for lower electronic states, 2 runs (16 to 17 atoms): 129 to 421 s each on 16 vCPUs (AMD EPYC, AMD EPYC 9755).", "HSE06-D3(BJ) single point of a molecule in our DFT code, with a search for lower electronic states (2 atoms): 17 s on 8 vCPUs (AMD EPYC).", "ωB97M-V single point of a molecule in our DFT code, with a search for lower electronic states (2 atoms): 60 s on 8 vCPUs (AMD EPYC).", "r²SCAN+rVV10 single point of a molecule in our DFT code, with a search for lower electronic states (17 atoms): 126 s on 16 vCPUs (Intel Xeon 6975P-C).", "rev-vdW-DF2 single point of a molecule in our DFT code, with a search for lower electronic states (17 atoms): 62 s on 16 vCPUs (Intel Xeon 6975P-C).", "RPBE single point of a molecule in our DFT code, with a search for lower electronic states (17 atoms): 40 s on 16 vCPUs (Intel Xeon 6975P-C).", "HSE06-D3(BJ) single point of a molecule in our DFT code, with a search for lower electronic states (3 atoms): 17 s on one H200.", "ωB97M-V single point of a molecule in our DFT code, with a search for lower electronic states (3 atoms): 19 s on one H200.", "r²SCAN+rVV10 single point of the bulk crystal in our DFT code, with a search for lower electronic states (3 atoms): 8 s on 16 vCPUs (AMD EPYC).", "rev-vdW-DF2 single point of the bulk crystal in our DFT code, with a search for lower electronic states (3 atoms): 7 s on 16 vCPUs (AMD EPYC).", "RPBE single point of the bulk crystal in our DFT code, with a search for lower electronic states (3 atoms): 7 s on 16 vCPUs (AMD EPYC).", "HSE06-D3(BJ) single point of the bulk crystal in our DFT code, with a search for lower electronic states (3 atoms): 12 s on one H100."]}